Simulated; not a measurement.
{"formula": "Er3Al5O12", "space_group": "Ia-3d", "property": "sound speeds, the Debye temperature, and rough estimates of the thermal conductivity", "method": {"name": "Christoffel's equation for sound, starting from the crystal as relaxed in optB88-vdW", "program": "VASP 6.6.1", "run_in": "optB88-vdW", "by_quantity": ["Debye temperature, longitudinal speed of sound, transverse speed of sound: optB88-vdW, from the elastic constants"], "in_general": "The elastic constants, from strained cells in the ground state's own method, give the speeds and the Debye temperature. Cahill's model gives the conductivity of a glass, and Slack's formula a rough one for the crystal, with no scattering calculated and the anharmonicity guessed from Poisson's ratio. In our test on 51 measured crystals, with r²SCAN's elastic constants, Slack's was typically off by a factor of 2.6, either way. The ground state's own program gives the stresses. Our own scripts fit the elastic constants to them, and apply the published formulas.", "caveats": ["Our PAW files hold the 4f electrons of Er in the core, as those of a trivalent ion, so its 4f moments and levels are left out unless a method treats that shell by name."]}, "values": {"longitudinal_sound_speed_of_a_polycrystal_in_km/s": 7.2, "shear_sound_speed_of_a_polycrystal_in_km/s": 4.15, "Debye_mean_of_the_sound_speeds_in_km/s": 4.61, "highest_sound_speed_in_any_direction_in_km/s": 7.22, "lowest_sound_speed_in_any_direction_in_km/s": 4.1, "acoustic_impedance_of_a_polycrystal_in_MRayl": 45.8, "Debye_temperature_from_the_elastic_constants_in_K": 620, "least_lattice_thermal_conductivity_at_300_K_by_Cahill's_model_in_W/(m_K)": 1.38, "lattice_thermal_conductivity_at_300_K_by_Slack's_formula_in_W/(m_K)": 5.6}, "structure": {"cell": {"a": 12.008}, "sites": [["Er", "24c", 0.125, 0, 0.25], ["Al", "16a", 0, 0, 0], ["Al", "24d", 0.375, 0, 0.25], ["O", "96h", 0.03, 0.052, 0.6493]], "relaxed_in": "optB88-vdW", "starting_structure": "a measured one from the Crystallography Open Database"}, "notes_on_the_results": {"notes": ["Sound, from the elastic constants by VASP's optB88-vdW: in a polycrystal 7.20 km/s lengthwise and 4.15 in shear, from a bulk modulus of 183 GPa, a shear modulus of 110 GPa and a density of 6.36 g/cm³. Its acoustic impedance is 45.8 MRayl.", "The three waves' speeds in km/s are 7.16, 4.18 and 4.18 along a. Over all directions they range from 4.10 to 7.22.", "Debye temperature: 620 K, from a mean speed of 4.61 km/s, which is over the single crystal's directions and weights the slowest waves most.", "Cahill's model gives 1.38 W/(m K) at 300 K for the conductivity that its lattice would have as a glass, which is roughly the least that it could have.", "Slack's formula gives 5.6 W/(m K) at 300 K, for 80 atoms in the primitive cell and a Grüneisen parameter of 1.50, which is only guessed from Poisson's ratio, 0.25. No scattering of phonons was calculated."]}, "run_times": {"this_calculation": ["The learned potential PET-OMat, finite-difference Hessian to precondition DFT's relaxation, 2 runs (80 atoms): 20 s each on 4 vCPUs (AMD EPYC).", "VASP, optB88-vdW relaxation in a fixed cell for the elastic constants, 2 runs (80 atoms, 3×3×3 k-mesh, 3 steps): 22 to 29 min each on 32 vCPUs (AMD EPYC).", "Together these used 27 vCPU-hours."]}}